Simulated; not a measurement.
{"formula": "SbSBr", "space_group": "Pnma", "property": "refractive index and optical absorption", "method": {"name": "r²SCAN+rVV10 by independent particles, moved to HSE06's gap, without excitons, local fields, phonons or spin–orbit coupling", "program": "dft", "known_error": "In our tests on 54 crystals with direct gaps over 1.2 eV, it missed the refractive index measured below the gap by 3% on average, while Abbe numbers were about a quarter too high, and absorption near the edge was often only half the measured."}, "notes": ["Local fields would lower the index and the absorption most for light polarised perpendicular to its chains. If p, d or f levels of Sb form a band edge, spin–orbit coupling mixes them, which can brighten a weak or forbidden transition, though not one that parity forbids, and can shrink the spread between polarisations.", "The onsets share the error of HSE06's gap. In our tests on 150 semiconductors to which it gave 1 to 4 eV, HSE06 missed the measured gap by 0.3 eV on average, and was up to about 1 eV too narrow in ionic ones.", "Coordinates of k are in the reciprocal axes of the conventional cell.", "The remaining notes are on the crystal's structure and ground state.", "The gap in r²SCAN+rVV10 is typically 20 to 30% too narrow, by our tests."], "caution": "Some of these results are doubtful; see the notes after them.", "values": {"refractive_index_at_long_wavelengths": 2.84, "electronic_permittivity": 8.05, "refractive_index_at_589_nm": 3.15, "refractive_index_at_589_nm_by_polarisation": {"along a": 2.82, "along b": 3.4, "along c": 3.2}, "birefringence_at_long_wavelengths": 0.428, "birefringence_at_589_nm": 0.578, "abbe_number": null, "onset_of_direct_absorption_at_1_per_μm_eV": 2.63, "onset_above_band_gap_eV": 0.24, "onset_of_direct_absorption_at_10_per_μm_eV": 2.99, "direct_absorption_at_589_nm_per_μm": 0, "efficiency_of_an_ideal_solar_cell_0.5_μm_thick_by_direct_absorption_percent": 8.9}, "structure": {"cell": {"a": 8.332, "b": 3.948, "c": 9.774}, "sites": [["Sb", "4c", 0.1199, 0.25, 0.1331], ["S", "4c", 0.339, 0.25, 0.4531], ["Br", "4c", 0.0129, 0.25, 0.6762]], "relaxed_in": "r²SCAN+rVV10", "starting_structure": "a measured one from the Crystallography Open Database"}, "ground_state": {"method": "r²SCAN+rVV10", "program": "dft", "energy_above_hull_meV_per_atom": 0, "magnetic_order": "none"}, "notes_on_the_results": {"notes": ["Every transition is moved up by 0.46 eV, which makes the least direct gap 2.57 eV, as in HSE06. The band gap in HSE06 is 2.39 eV, and without phonons nothing is absorbed between the two.", "The transition across r²SCAN+rVV10's least direct gap, at a point near k = (0.21, 0, 0.37), is weak: its Kane energy 2|p|²/m is 0.27 eV, as a mean over polarisations (0.39 along a, 0.00 along b and 0.42 along c). The first transition at that point whose mean Kane energy is 1 eV or more lies 0.28 eV higher.", "Some polarisation reaches 1 per μm at 2.60 eV, and at 2.83 eV all of them do, a spread of 0.23 eV. By axis, it is first reached at 2.60 eV along a, 2.83 eV along b and 2.61 eV along c.", "Up to 10 eV, the mean ε₂, smoothed, has a peak of 16 at 4.7 eV.", "The mean index rises by 0.3527 from 656 to 486 nm, for an Abbe number of 6.1, which doesn't count, since the crystal absorbs at or near those wavelengths.", "Sunlight (AM1.5G) offers 7.6 mA/cm² above the band gap of 2.39 eV, of which a film 500 nm thick on a mirror, with no reflection at its front, absorbs 4.7 by direct transitions. With only the radiative loss of a perfect absorber with that gap, a film's efficiency would be 8.9%.", "Spin–orbit coupling, which is left out, narrows the least direct gap by 0.10 eV, and may move the onsets by as much."]}, "run_times": {"this_property": ["HSE06 single point with band energies (12 atoms, 32 k-points, bands at 4 k-points): 16 s on 16 vCPUs (AMD EPYC).", "r²SCAN+rVV10 single point with independent-particle optics, 2 runs (12 atoms, 60 k-points): 68 s (1 k-point for the optics, 22 empty bands) and 11 min (58 empty bands) on 4 vCPUs (Intel Xeon).", "Together these used 54 vCPU-minutes."]}}